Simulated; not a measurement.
{"formula": "Ga2TeS2", "space_group": "I4_1md", "property": "refractive index and optical absorption", "method": {"name": "r²SCAN+rVV10 by independent particles, moved to HSE06's gap, without excitons, local fields, phonons or spin–orbit coupling", "program": "dft", "known_error": "In our tests on 54 crystals with direct gaps over 1.2 eV, it missed the refractive index measured below the gap by 3% on average, while Abbe numbers were about a quarter too high, and absorption near the edge was often only half the measured."}, "notes": ["If p, d or f levels of Te form a band edge, spin–orbit coupling mixes them, which can brighten a weak or forbidden transition, though not one that parity forbids.", "The onsets share the error of HSE06's gap. In our tests on 150 semiconductors to which it gave 1 to 4 eV, HSE06 missed the measured gap by 0.3 eV on average, and was up to about 1 eV too narrow in ionic ones.", "The remaining notes are on the crystal's structure and ground state.", "The gap in r²SCAN+rVV10 is typically 20 to 30% too narrow, by our tests.", "With spin–orbit coupling a gap in r²SCAN+rVV10 is usually too narrow, so it needn't be nearer the real one than the gap without."], "caution": "Some of these results are doubtful; see the notes after them.", "values": {"refractive_index_at_long_wavelengths": 2.49, "electronic_permittivity": 6.22, "refractive_index_at_589_nm": 2.66, "refractive_index_at_589_nm_by_polarisation": {"across c": 2.65, "along c": 2.67}, "birefringence_at_long_wavelengths": 0.024, "birefringence_at_589_nm": 0.018, "abbe_number": 12, "onset_of_direct_absorption_at_1_per_μm_eV": 3.18, "onset_above_band_gap_eV": 0.16, "onset_of_direct_absorption_at_10_per_μm_eV": 3.42, "direct_absorption_at_589_nm_per_μm": 0, "efficiency_of_an_ideal_solar_cell_0.5_μm_thick_by_direct_absorption_percent": 2.8}, "structure": {"cell": {"a": 7.079, "c": 10.12}, "sites": [["Ga", "8b", 0, 0.2222, 0], ["Te", "4a", 0, 0, 0.5883], ["S", "8b", 0, 0.2578, 0.2247]], "relaxed_in": "r²SCAN+rVV10", "starting_structure": "a calculated one from the Materials Project"}, "ground_state": {"method": "r²SCAN+rVV10", "program": "dft", "energy_above_hull_meV_per_atom": 0, "magnetic_order": "none"}, "notes_on_the_results": {"notes": ["Every transition is moved up by 0.58 eV, which makes the least direct gap 3.14 eV, as in HSE06. The band gap in HSE06 is 3.02 eV, and without phonons nothing is absorbed between the two.", "The transition across r²SCAN+rVV10's least direct gap, at Γ, is weak: its Kane energy 2|p|²/m is 0.51 eV, as a mean over polarisations (0.00 across c and 1.5 along c). Several states lie at each end, and the Kane energy is summed over those at one end. The first transition at that point whose mean Kane energy is 1 eV or more lies 0.23 eV higher.", "The polarisations' onsets lie close together: their spread, from where one reaches 1 per μm to where all do, is 0.05 eV.", "Up to 10 eV, the mean ε₂, smoothed, has peaks of 5.7 at 4.3 eV, 12 at 5.6 eV and 11 at 6.5 eV.", "Sunlight (AM1.5G) offers 1.8 mA/cm² above the band gap of 3.02 eV, of which a film 500 nm thick on a mirror, with no reflection at its front, absorbs 1.1. With only the radiative loss of a perfect absorber with that gap, a film's efficiency would be 2.8%.", "Spin–orbit coupling, which is left out, narrows the least direct gap by 0.20 eV, and may move the onsets by as much."]}, "run_times": {"this_property": ["HSE06 single point with band energies (10 atoms, 75 k-points, bands at 2 k-points): 47 s on 16 vCPUs (AMD EPYC).", "r²SCAN+rVV10 single point with independent-particle optics, 2 runs (10 atoms, 75 k-points): 20 s (1 k-point for the optics, 21 empty bands) and 88 s (47 empty bands) on 4 vCPUs (AMD EPYC).", "Together these used 20 vCPU-minutes."]}}